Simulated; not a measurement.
{"formula": "CaMg30NiO32", "space_group": "P4/mmm", "property": "effective masses", "method": {"name": "r²SCAN+U without spin–orbit coupling or phonons, as the bare bands' conductivity masses, averaged over each edge's carriers at 300 K", "program": "The DFT code and BoltzTraP2 26.3.1"}, "notes": ["A carrier's mass is the harmonic mean over directions.", "The distance to the next band is the least at one k-point, among the states within 0.1 eV of the edge.", "A density-of-states mass is that of one band with both spins which would hold as many carriers.", "The moments are held in their order, which a real crystal may have lost at 300 K. Another order, even of nearly the same energy, can halve or double a heavy mass.", "Values are capped at 50 mₑ. A heavier mass is only rough, and the interpolation's noise can make it far too light.", "The calculated cell is nearly 32 copies of a smaller one. That folds the bands, so the next band can be the same one, brought from another wavevector.", "These masses can depend strongly on the U, and with the same U two codes differed by a quarter in one of our tests. Real carriers in such a crystal may hop as small polarons, which are left out.", "The remaining notes are on the crystal's structure and ground state.", "In our tests on oxides of divalent Mn or Ni, the gap in r²SCAN with a U was mostly too narrow, by up to 1.8 eV.", "r²SCAN+U can choose the wrong magnetic order, or give one to a crystal that really has none."], "caution": "Some of these results are doubtful; see the notes after them.", "structure": {"cell": {"a": 8.455, "c": 8.451}, "sites": [["Ca", "1a", 0, 0, 0], ["Mg", "1c", 0.5, 0.5, 0], ["Mg", "1d", 0.5, 0.5, 0.5], ["Mg", "2e", 0, 0.5, 0.5], ["Mg", "2f", 0, 0.5, 0], ["Mg", "4j", 0.2529, 0.2529, 0], ["Mg", "4k", 0.2497, 0.2497, 0.5], ["Mg", "8s", 0.2527, 0, 0.2534], ["Mg", "8t", 0.2502, 0.5, 0.2505], ["Ni", "1b", 0, 0, 0.5], ["O", "2g", 0, 0, 0.2615], ["O", "2h", 0.5, 0.5, 0.2506], ["O", "4i", 0, 0.5, 0.2523], ["O", "4l", 0.2625, 0, 0], ["O", "4m", 0.2534, 0, 0.5], ["O", "4n", 0.2522, 0.5, 0], ["O", "4o", 0.2504, 0.5, 0.5], ["O", "8r", 0.2497, 0.2497, 0.2501]], "relaxed_in": "r²SCAN+U (U = 2.4 eV on Ni)", "starting_structure": "a calculated one from the Materials Project"}, "values": {"electron_mass_mₑ": "over 50", "electron_masses_by_direction_mₑ": {"in the ab plane": "over 50", "along c": "over 50"}, "electron_density_of_states_mass_mₑ": 12, "effective_density_of_conduction_states_at_300_K_per_cm3": 1.1e+21, "distance_to_the_next_conduction_band_of_its_spin_eV": 0.2, "distance_to_the_conduction_bottom_of_the_other_spin_eV": 0.7, "hole_mass_mₑ": 2.0, "hole_masses_by_direction_mₑ": {"in the ab plane": 33, "along c": 0.7}, "hole_density_of_states_mass_mₑ": 3.4, "effective_density_of_valence_states_at_300_K_per_cm3": 1.5e+20, "distance_to_the_next_valence_band_of_its_spin_eV": 0.43, "distance_to_the_valence_top_of_the_other_spin_eV": 0.83}, "ground_state": {"method": "r²SCAN+U", "program": "dft", "energy_above_hull_meV_per_atom": 17, "magnetic_order": "ferromagnetic", "kind_of_order_is_decided_in_this_method": false}, "notes_on_the_results": {"notes": ["Electrons: 55 mₑ in the ab plane and 10000 along c, with a harmonic mean of 83. Their density-of-states mass, that of one band with both spins which would hold as many carriers as all their valleys do, is 12.1 mₑ. At the edge's own wavevector, the next band of its spin lies 0.20 eV higher. Among the states within 0.1 eV of the edge, that vertical distance is no smaller. The other spin's edge lies about 0.70 eV higher.", "The remaining notes are on the crystal's structure and ground state.", "The magnetic order is undecided, since the lowest states are too close to rank with confidence. The spins lie 8.5 Å or more apart and hardly couple, so they would be paramagnetic at all but the lowest temperatures.", "The gap depends on the order: in r²SCAN+U and on the same k-points, another state, with opposed spins and no net moment, has a gap that is 0.18 eV wider."], "on_the_method": {"known_error": "We have no test on magnets or on bands as narrow as its electrons', whose masses depend strongly on the functional and the U, and whose real carriers often hop as small polarons."}}, "run_times": {"this_property": ["r²SCAN+U single point with band energies, 7 runs (64 atoms, 128 k-points, spin-polarised): from 42 s (bands at 18 k-points) to 7.1 min (bands at 160 k-points) on 16 vCPUs, summing to 27 min.", "BoltzTraP2, band interpolation and Boltzmann transport (64 atoms, 3 bands, 333 irreducible k-points): 3 s on 4 vCPUs (AMD EPYC).", "Together these used 7.2 vCPU-hours."]}}